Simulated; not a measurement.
{"property": "how strain changes a hop's barrier", "host": "In0.5Ga0.5As ordered in (001) planes", "formula": "InGaAs2", "defect": "an interstitial Hf", "symbol": "Hf_i", "method": "Plane-wave PAW DFT, in a supercell of 256 sites with one k-point away from Γ, Gaussian smearing of 0.01 eV and no symmetry, at 0 K and without vibrations, dispersion or spin–orbit coupling. The starts are the lowest form and the highest saddle of the lowest path for long-range travel that a search with elastic bands had found in r²SCAN, without strain and with an older build. r²SCAN relaxed the atoms to 0.005 eV/Å without strain, and to 0.01 at each strain of the series. The saddle, to twice those forces, came from a minimum-mode search that tested its curvature and order once but not its ends, and was mostly followed by relaxations across that mode and our own Newton steps along it. HSE06 and PBEsol each moved the atoms again, without strain. Each method has its own lattice and elastic constants, and its cutoff's middle is 450 eV in r²SCAN, 390 eV in HSE06 and 390 eV in PBEsol. Each relaxed cell was searched for lower electronic states. A strained one starts from the unstrained structure and magnetic order, so another form may come lower under strain. Dipoles come from the stress less the perfect supercell's, averaged over the defect's own symmetry. Charged formation energies have Kumagai and Oba's correction, with r²SCAN's static permittivity and its slope in the strain. Their dipoles take the band edge's own slope, in place of the program's estimated offset. A barrier is a plain difference of energies.", "known_error": "This kind missed its check against measurements. The main methods missed five measured migration volumes, all small, by 93% of their mean size on average. Only one was in a host with a gap, germanium, where r²SCAN has the right sign but over twice the size. No saddle's anisotropy was checked. A migration volume can depend on the supercell's size, mostly in oxides and Ge. In r²SCAN a larger supercell changed 13 of 77 migration volumes by over 10% and 0.5 Å³, with a median of 19% among those. Ten of them were among the 32 in oxides, and two among the five in Ge.", "definitions": "Strain and stress are positive in tension. The conventional cell's a lies along x and its b in the plane of x and y, and tensors are listed as xx, yy, zz, yz, xz and xy. The elastic dipole is minus the formation energy's slope in the strain, with the atoms' chemical potentials fixed. The relaxation volume is that energy's slope in the pressure, where 1 Å³ is 6.24 meV/GPa. It's the crystal's change of volume at a fixed number of sites. An atom's listed neighbours are only its nearest, and may leave out bonds that are over about a tenth longer. This ordered cell's [1 0 0] is zinc blende's [1 1 0]. A charged defect's values depend on where its electrons go, and have the Fermi level tied to the valence band's top unless they name the conduction band. Where a strain splits either edge, dipoles and slopes take its mean. The barrier is the saddle's energy over the lowest form's, which needn't lie beside it, and leaves out the defect's formation. The migration dipole is the saddle's less the mean over the lowest form's orientations, and a positive migration volume means that pressure raises the barrier. Under biaxial strain the crystal is a film on the named plane with a free face, and under uniaxial stress a bar along the named direction with free sides, both by linear elasticity. Slopes are for the printed orientation under each equivalent plane or direction. The series takes at each sign the one that lowers the energy most, as if the defect could turn, and does so for the form and the saddle separately, so it gives the easiest copy of this hop, which needn't be enough for long-range travel. The barrier's slopes hold only while a strain splits the lowest form's orientations by less than kT.", "notes": ["Another form lay within 0.15 eV of the lowest, and could fall below it under strain.", "Another path's top lay within 0.15 eV of this saddle, and could come lower under strain.", "This charge needn't be the stable one at a given Fermi level.", "Without strain, one such path runs only within one plane, or any equivalent one, and the search found none as low that spreads further."], "host_crystal": {"space_group": "P-4m2", "a_b_c_Å": {"r²SCAN": [4.153, 4.153, 5.922], "HSE06": [4.16, 4.16, 5.926], "PBEsol": [4.144, 4.144, 5.903]}, "volume_per_atom_Å3": {"r²SCAN": 25.54, "HSE06": 25.64, "PBEsol": 25.35}, "bulk_modulus_GPa": {"r²SCAN": 64, "HSE06": 64, "PBEsol": 61}, "elastic_constants_in_r²SCAN_GPa": {"C11": 118, "C12": 25, "C13": 48, "C33": 99, "C44": 46, "C66": 24}, "band_gap_eV": {"r²SCAN": 0.3, "HSE06": 0.61}, "gap_under_pressure_meV_per_GPa": {"r²SCAN": 96.0, "HSE06": 103.9}}, "lowest_form": {"charge": 2, "net_spin_μB": 0, "structure_in_r²SCAN": {"point_group_within_0.04_Å": "2", "in_words": "One Hf lies between the sites, with 4 As at 2.58 to 2.68 Å, 1 Ga at 2.65 Å, 2 Ga at 3.24 Å and 2 In at 3.27 Å. The host's other largest moves are As by 0.53 Å, As by 0.53 Å and Ga by 0.30 Å.", "nearest_atoms_Å": ["Hf 0.00 0.00 0.00", "As 1.84 0.71 1.67", "As -0.71 -1.83 -1.68", "Ga 1.87 -1.88 0.00", "As -0.23 2.30 -1.35", "As -2.30 0.23 1.35", "Ga 1.92 2.62 0.11", "Ga -2.61 -1.92 -0.11", "In -0.40 0.29 -3.23", "In -0.29 0.40 3.23"]}, "Bader_charges_and_volumes_in_r²SCAN": "Hf +1.64 e and 15.8 Å³; the perfect host's As -0.80 e and 30.9 Å³; the perfect host's Ga +0.78 e and 17.3 Å³; the perfect host's In +0.83 e and 22.9 Å³", "elastic_dipole_eV": {"r²SCAN": [15.8, 15.8, 10.3, 2.2, 2.2, 0.4], "HSE06": [15.7, 15.7, 10.1, 2.2, 2.2, 0.4]}, "relaxation_volume_Å3": {"r²SCAN": 35.2, "HSE06": 34.8}, "relaxation_volume_with_the_Fermi_level_at_the_conduction_band_Å3": {"r²SCAN": 65.9, "HSE06": 68.0}}, "saddle": {"charge": 2, "net_spin_μB": 0, "structure_in_r²SCAN": {"point_group_within_0.04_Å": "1", "in_words": "One Hf lies between the sites, with 3 As at 2.57 to 2.62 Å, 1 Ga at 2.69 Å and 1 In at 3.37 Å. One Ga lies between the sites, with 1 As at 2.51 Å, 1 Hf at 2.69 Å, 2 As at 2.75 to 2.81 Å, 1 In at 2.80 Å and 1 Ga at 2.97 Å. A site of Ga, which in the perfect crystal has 4 neighbours at a mean 2.48 Å, is empty, with 1 As at 2.40 Å, 1 As at 2.60 Å and 2 As at 2.87 to 2.90 Å from its middle. The host's other largest moves are As by 0.42 Å, As by 0.39 Å and In by 0.34 Å.", "nearest_atoms_Å": ["Ga 1.07 -0.67 0.91", "Hf -0.40 0.86 -0.74", "As -2.69 -0.18 -1.46", "As -0.71 -2.41 1.19", "As -0.72 2.18 1.44", "As 1.73 -0.24 -1.79", "As 3.35 -2.19 1.16", "In 1.28 -2.50 3.02", "Ga 3.73 -0.12 -0.28", "In 1.48 1.94 -3.33"]}, "Bader_charges_and_volumes_in_r²SCAN": "Hf +1.73 e and 17.5 Å³; Ga +0.26 e and 18.8 Å³", "elastic_dipole_eV": {"r²SCAN": [11.0, 13.4, 8.3, 1.0, -2.4, -0.3], "HSE06": [10.6, 13.2, 8.0, 1.0, -2.7, -0.4]}, "relaxation_volume_Å3": {"r²SCAN": 27.5, "HSE06": 26.7}, "relaxation_volume_with_the_Fermi_level_at_the_conduction_band_Å3": {"r²SCAN": 58.3, "HSE06": 60.0}}, "hop": {"largest_moves_between_its_ends": "Ga by (2.3, 0.6, 1.1) Å and Hf by (0.1, -1.6, 0.9) Å", "barrier_eV": {"r²SCAN": 1.13, "HSE06": 1.17, "PBEsol": 0.94}, "migration_dipole_eV": {"r²SCAN": [-4.8, -2.3, -1.9, 1.0, -2.4, -0.3], "HSE06": [-5.1, -2.4, -2.0, 1.0, -2.7, -0.4], "PBEsol": [-4.8, -5.1, -3.5, 2.1, -2.4, -0.2]}, "migration_volume_Å3": {"r²SCAN": -7.6, "HSE06": -8.0, "PBEsol": -11.8}, "slopes_of_the_barrier": {"meV_per_%_of_biaxial_strain": {"(0 0 1)": {"r²SCAN": 52, "HSE06": 56, "PBEsol": 64}}, "meV_per_%_of_strain_under_uniaxial_stress": {"[1 0 0]": {"r²SCAN": 38, "HSE06": 41, "PBEsol": 28}, "[0 1 0]": {"r²SCAN": 13, "HSE06": 14, "PBEsol": 31}}}, "classical_rates_with_an_assumed_prefactor_of_1e13_per_s": {"at_400_°C": {"log10_of_hops_per_s": {"r²SCAN": 4.5, "HSE06": 4.2, "PBEsol": 6.0}, "factor_at_1_GPa_of_pressure": {"r²SCAN": 2.3, "HSE06": 2.4, "PBEsol": 3.6}, "range_of_the_methods_in_decades": 1.8}}}, "agreement_of_the_methods": "Each of the defect's volumes and slopes has 2 to 3 methods. Of the 8 that aren't close to zero, they agree on every sign, and their range is a median 11% of the largest size.", "series_in_r²SCAN": {"hydrostatic_pressure": {"volume_change_%": [-1.5, 0.0, 1.5], "pressure_GPa": [1.0, 0.0, -0.92], "lowest_form": {"mean_distance_from_Hf_to_its_4_nearest_As_Å": [2.624, 2.631, 2.639]}, "saddle": {"mean_distance_from_Hf_to_its_3_nearest_As_Å": [2.597, 2.601, 2.607]}, "barrier_eV": [1.082, 1.131, 1.174]}, "biaxial_strain_on_(0 0 1)": {"strain_%": [-2.0, -1.0, 0.0, 1.0, 2.0], "stress_GPa": [-2.09, -1.0, 0.0, 0.94, 1.8], "volume_change_per_unit_strain": 1.04, "lowest_form": {"mean_distance_from_Hf_to_its_4_nearest_As_Å": [2.621, 2.626, 2.631, 2.637, 2.641]}, "saddle": {"mean_distance_from_Hf_to_its_3_nearest_As_Å": [2.595, 2.598, 2.601, 2.605, 2.606]}, "barrier_eV": [1.0, 1.072, 1.131, 1.177, 1.207]}, "uniaxial_stress_along_[1 0 0]_unless_another_is_named": {"strain_%": [-1.0, 0.0, 1.0], "stress_GPa": [-0.98, 0.0, 0.93], "volume_change_per_unit_strain": 0.51, "lowest_form": {"mean_distance_from_Hf_to_its_4_nearest_As_Å": [2.629, 2.631, 2.634]}, "saddle": {"direction": ["[1 0 0]", null, "[0 1 0]"], "mean_distance_from_Hf_to_its_3_nearest_As_Å": [2.595, 2.601, 2.599]}, "barrier_eV": [1.101, 1.131, 1.145]}}, "run_times": ["r²SCAN relaxation and search for lower states of the perfect supercell, in the DFT code (256 atoms): 312 s on 32 vCPUs (AMD EPYC).", "r²SCAN relaxation and search for lower states, in the DFT code (257 atoms): 730 s on 32 vCPUs (AMD EPYC).", "r²SCAN relaxations and searches for lower states under strain of the perfect supercell, in the DFT code, 4 runs (256 atoms): 576 to 941 s each on 32 vCPUs (AMD EPYC).", "r²SCAN relaxations and searches for lower states under strain, in the DFT code (257 atoms): 9,450 s on 32 vCPUs (Intel Xeon).", "r²SCAN saddle search and search for lower states, in the DFT code (257 atoms): 4,606 s on 32 vCPUs (Intel Xeon).", "r²SCAN saddle searches and searches for lower states under strain, in the DFT code (257 atoms): 8,575 s on 32 vCPUs (Intel Xeon).", "HSE06 relaxation and search for lower states of the perfect supercell, in the DFT code (256 atoms): 104 s on one H200.", "HSE06 relaxation and search for lower states, in the DFT code (257 atoms): 143 s on one H100.", "HSE06 saddle search and search for lower states, in the DFT code (257 atoms): 144 s on one H100.", "PBEsol relaxation and search for lower states of the perfect supercell, in the DFT code (256 atoms): 207 s on 32 vCPUs (AMD EPYC).", "PBEsol relaxation and search for lower states, in the DFT code (257 atoms): 1,281 s on 32 vCPUs (Intel Xeon).", "PBEsol saddle search and search for lower states, in the DFT code (257 atoms): 1,759 s on 32 vCPUs (AMD EPYC)."]}